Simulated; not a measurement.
{"formula": "FeSeS", "space_group": "P2_13", "property": "effective masses", "method": {"name": "r²SCAN without spin–orbit coupling or phonons, as the bare bands' conductivity masses, averaged over each edge's carriers at 300 K", "program": "The DFT code and BoltzTraP2 26.3.1"}, "notes": ["The distance to the next band is the least at one k-point, among the states within 0.1 eV of the edge.", "Coordinates of k are in the reciprocal axes of the conventional cell."], "caution": "Some of these results are doubtful; see the notes after them.", "values": {"electron_mass_mₑ": 0.42, "electron_density_of_states_mass_mₑ": 0.4, "effective_density_of_conduction_states_at_300_K_per_cm3": 6.3e+18, "conduction_bottom_at": "Γ", "distance_to_the_next_conduction_band_eV": 0.95, "hole_mass_mₑ": 7.9, "hole_density_of_states_mass_mₑ": 18, "effective_density_of_valence_states_at_300_K_per_cm3": 2e+21, "valence_top_at": "near k = (0.45, 0, 0)", "distance_to_the_next_valence_band_eV": 0.0}, "structure": {"cell": {"a": 5.589}, "sites": [["Fe", "4a", 0.2589, 0.2589, 0.2589], ["Se", "4a", 0.629, 0.629, 0.629], ["S", "4a", 0.8677, 0.8677, 0.8677]], "relaxed_in": "r²SCAN", "starting_structure": "a calculated one from the Open Quantum Materials Database"}, "ground_state": {"method": "r²SCAN", "program": "dft", "energy_above_hull_meV_per_atom": 52, "magnetic_order": "none"}, "notes_on_the_results": {"notes": ["HSE06 puts the valence top at Γ, so the holes' masses may differ from these.", "The gap of these bands, 0.64 eV, is well under HSE06's with spin–orbit coupling, 1.83, but HSE06 can overstate the gaps of such compounds, so either may be the nearer.", "The remaining notes are on the crystal's structure and ground state.", "Another structure of this formula, one from Alexandria in space group P2_1/c, lies 25 meV per atom below the crystal.", "At its size, the gap in r²SCAN is typically 20 to 40% too narrow, by our tests, and can be under half the real one."], "on_the_method": {"known_error": "We have no test on bands as narrow as its holes', whose masses depend strongly on the functional, and whose real carriers often hop as small polarons."}}, "run_times": {"this_property": ["r²SCAN single point with band energies, 2 runs (12 atoms, 128 k-points): 15 s (bands at 1 k-point) and 25 s (bands at 35 k-points) on 4 vCPUs (Intel Xeon).", "r²SCAN single point with band energies, 4 runs (12 atoms, 128 k-points): from 12 s (bands at 198 k-points) to 48 s (bands at 320 k-points) on 16 vCPUs, summing to 1.7 min.", "BoltzTraP2, band interpolation and Boltzmann transport (12 atoms, 11 bands, 372 irreducible k-points): 7 s on 4 vCPUs (Intel Xeon).", "Together these used 30 vCPU-minutes."]}}